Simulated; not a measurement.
{"formula": "Cu2GaAlTe4", "space_group": "I-42m", "property": "surface energy and band edges", "of": {"face": "(1 0 3)", "terminations": ["Te, with Ga at 0.48 Å beneath it as cut", "Cu, with Te at 0.35 Å and Al at 0.83 Å beneath it as cut"]}, "method": {"name": "r²SCAN+rVV10 on a slab", "program": "dft"}, "notes": ["The cut breaks 6.2 Cu–Te (2.55 Å), 1.5 Al–Te (2.64 Å) and 1.5 Ga–Te (2.65 Å) bonds per nm², for the two new faces together.", "The slab's two sides differ, so its energy and stress are their means, and any pair of numbers is in the order of the terminations.", "The slab is bare and stoichiometric. A learned potential (PET-OMat) chose its cut.", "The values leave out spin–orbit coupling.", "The remaining notes are on the crystal's structure and ground state.", "r²SCAN+rVV10 puts Cu's and Ag's filled d levels too high, so such a compound's gap is typically 0.6 to 1.1 eV too narrow, and can close.", "With spin–orbit coupling a gap in r²SCAN+rVV10 is usually too narrow, so it needn't be nearer the real one than the gap without."], "caution": "Some of these results are doubtful; see the notes after them.", "structure": {"cell": {"a": 5.981, "c": 12.055}, "sites": [["Cu", "4d", 0, 0.5, 0.25], ["Ga", "2a", 0, 0, 0], ["Al", "2b", 0, 0, 0.5], ["Te", "8i", 0.2496, 0.2496, 0.3683]], "relaxed_in": "r²SCAN+rVV10", "starting_structure": "a calculated one from the Alexandria database", "slab": {"atoms": 48, "thickness_A": 20.0, "surface_cell": {"a": 5.98, "b": 11.21, "gamma": 105.5}}}, "values": {"mean_surface_energy_J_per_m2": null, "ionisation_energy_eV": null, "electron_affinity_eV": null}, "ground_state": {"method": "r²SCAN+rVV10", "program": "dft", "energy_above_hull_meV_per_atom": 9, "magnetic_order": "none"}, "notes_on_the_results": {"notes": ["As cut, the slab seems to have an electric field inside, from a polar cut or from charge that passes between its sides, and it wasn't relaxed. Another termination of this face needn't have one. Such a field tilts a slab's levels, and makes its energy depend on its thickness. So its figures are unreliable, and none is given as a value."], "on_the_method": {"known_error": "None applies, since it gives no value."}}, "run_times": {"this_property": ["The learned potential PET-OMat, first guess at the structure, which DFT may not use (8 atoms): 11 s on 4 vCPUs (Intel Xeon).", "The learned potential PET-OMat, screening and relaxations of candidate slabs, 4 runs (at most 128 atoms): from 49 s (1 face) to 6.0 min (13 faces) on 16 vCPUs (AMD EPYC), summing to 8.9 min.", "r²SCAN+rVV10 relaxation in a fixed cell, 12 runs (cell with vacuum): from 17 s (32 atoms, 16 k-points, 2 steps) to 6.0 min (64 atoms, 21 k-points, 6 steps) on 16 vCPUs, summing to 24 min.", "r²SCAN+rVV10 single point, 30 runs: from 11 s (8 atoms, 1,024 k-points) to 9.1 min (64 atoms, 50 k-points, cell with vacuum) on 16 vCPUs, summing to 57 min.", "r²SCAN+rVV10 single point, 5 runs: from 13 s (8 atoms, 128 k-points) to 37 s (8 atoms, 165 k-points) on 4 vCPUs (Intel Xeon), summing to 2.2 min.", "r²SCAN+rVV10 single point with band energies, 3 runs (cell with vacuum): from 45 s (32 atoms, 25 k-points, bands at 28 k-points) to 7.7 min (96 atoms, 9 k-points, bands at 14 k-points) on 16 vCPUs (Intel Xeon), summing to 13 min.", "r²SCAN+rVV10 single point with band energies, 2 runs (8 atoms, bands at 1 k-point): 7 s (75 k-points) and 17 s (5×5×5 k-mesh) on 4 vCPUs (Intel Xeon).", "HSE06 single point with band energies (8 atoms, 75 k-points, bands at 2 k-points): 35 s on 16 vCPUs (AMD EPYC).", "HSE06 single point, 5 runs (cell with vacuum): from 79 s (24 atoms, 9 k-points) to 16 min (48 atoms, 8 k-points) on 16 vCPUs (Intel Xeon), summing to 45 min.", "Together these used 39 vCPU-hours.", "These runs were for 7 cuts of its faces together."]}}